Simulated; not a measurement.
{"formula": "CaMg3(CO3)4", "space_group": "R32", "property": "point defect", "of": {"defect": "La on Ca's site"}, "method": {"name": "r²SCAN supercell at one k-point, searched from several starting structures in PBEsol, corrected for its size, and set against HSE06's band edges", "program": "VASP 6.6.1, with our DFT code for the band edges and the permittivity, and pydefect 0.10.1 for the correction", "known_error": "Twenty donors' levels were 0.15 eV from measured ones on average, but the seven deeper than 0.1 eV were 0.4 off and the worst 1.4; formation energies were 0.5 eV off for Schottky and Frenkel pairs, nearly all in halides, and a like calculation of neutral oxygen vacancies was 0.8 eV off."}, "notes": ["Charges from +2 to −1 were calculated, in a supercell of 80 atoms whose images lie 9.5 Å apart. There, at one mean-value k-point, away from Γ, VASP relaxed twelve defect structures with PBEsol, and then, with r²SCAN, the best at each charge that the defect held. A relaxation stops, often at its first step in the second functional, once it is predicted to gain under 4 meV more in the first or 8 meV in the second, and that gain is counted. One that runs out of steps may have up to 50 meV left. The size correction (after Kumagai and Oba) uses a static permittivity of 7.8 to 8.5 by axis.", "Where La has a partly filled d or f shell, its levels are less sure, since r²SCAN misplaces such a shell.", "The remaining notes are on the crystal's structure and ground state.", "The gap in r²SCAN is typically 20 to 30% too narrow, by our tests."], "values": {"host_band_gap_eV": 7.04, "stable_charges": [1, -1], "further_charges_may_be_stable": true, "transition_levels": [{"charges": "+1/-1", "above_valence_band_eV": 5.44, "below_conduction_band_eV": 1.6}], "formation_energy_with_fermi_level_at_valence_band_top_eV": {"+2": -2.37, "+1": -2.9, "0": 2.57, "-1": 7.98}, "formation_energy_with_fermi_level_in_mid_gap_eV": 0.62, "growth_for_these_energies": {"favours_the_defect": "most", "chemical_potentials_from_elements_at_0_K_eV": {"La": -5.97, "Ca": -4.76}, "in_equilibrium_with": ["the phases into which the crystal would decompose, in its place", "elemental C", "solid MgCO₃ from the Materials Project", "solid CaMg(CO₃)₂ from the Materials Project", "solid La₂(CO₃)₃ from our own calculations", "solid La₂O₂(CO₃) from the Materials Project"]}, "capture_of_a_carrier": {"charge_before": -1, "captures": "hole", "zero_phonon_line_eV": 5.42, "relaxation_energy_eV": 1.75, "mean_phonon_energy_meV": 102, "huang_rhys_factor": 17.2, "classical_barrier_to_nonradiative_capture_eV": 1.91, "emission_peak_if_radiative_eV": 3.66, "emission_width_at_300_K_eV": 1.01}}, "structure": {"cell": {"a": 9.507, "c": 7.773}, "sites": [["Ca", "3a", 0, 0, 0], ["Mg", "9d", 0.5438, 0, 0], ["C", "3b", 0, 0, 0.5], ["C", "9e", 0.4553, 0, 0.5], ["O", "9e", 0.5909, 0, 0.5], ["O", "9e", 0.8649, 0, 0.5], ["O", "18f", 0.0106, 0.2088, 0.1826]], "relaxed_in": "r²SCAN", "starting_structure": "a measured one from the Crystallography Open Database"}, "ground_state": {"method": "r²SCAN", "program": "our DFT code", "energy_above_hull_meV_per_atom": 5, "magnetic_order": "none"}, "notes_on_the_results": {"notes": ["Aligned by the mean electrostatic potential, HSE06's valence-band top lies 0.93 eV below r²SCAN's, and its conduction-band bottom 0.46 eV above r²SCAN's, whose gap is 5.64 eV with the supercell's settings. Unless it is said below, a deep level stays put while those edges move, so its depth changes by that edge's shift.", "The level (+1/−1) takes more than one electron at once, but there the charge 0 lies 0.02 eV higher, so near that a negative U isn't shown.", "At a charge of +1, it has 6 O at 2.47 Å, where Ca had 6 O at 2.40 Å. At a charge of −1, it has 6 O at 2.30 to 2.70 Å and 1 C at 2.46 Å, where Ca had 6 O at 2.40 Å, and lies 0.4 Å off the site.", "These energies put the crystal 5 meV per atom above its competing phases of other formulas, which is within the functional's error, so it is taken as level with them, which narrows the chemical potentials' range or fixes them.", "At a charge of −1 the defect can capture a hole from the valence-band top, which frees 5.42 eV. The atoms then move, by 2.9 amu^½ Å in mass-weighted distance, and give 1.75 eV to phonons, so the emission peaks at 3.66 eV. Of that relaxation, 0.47 eV is the correction for the cell's size, mostly for the ions' polarisation beyond it. The motion and its forces are only those within the cell. By the forces that set off that motion, the phonons' mean energy is 102 meV, and so the Huang–Rhys factor is 17. That makes the band 0.99 eV wide at half its height in the cold, and 1.01 eV at 300 K. The two states' parabolas cross 1.9 eV up, which is the classical barrier to capture without light. Any error in HSE06's gap passes into these energies. This capture is at the level (0/−1), 5.42 eV above the valence-band top and 1.62 eV below the conduction-band bottom. That isn't among the levels above, since the state at a charge of 0 misses being stable by 0.02 eV where it comes nearest. In that state, with one unpaired electron and 45% of the atoms' spin on one C, it has 7 O at 2.35 to 2.85 Å and 1 C at 2.77 Å, where Ca had 6 O at 2.40 Å. Stiff modes rule the phonons' mean energy, so the Huang–Rhys factor is a lower bound. The hole is taken from its band's edge, though by this method it first traps itself in this crystal, by 1.09 eV, which would lower the zero-phonon line by as much. In our tests in GaN, this method's emission peaks were 0.15 to 0.9 eV too low.", "O₂ is taken as no richer than at 1000 K and 1 bar, and all else is at 0 K. With the Fermi level less than 2.90 eV above the valence-band top its energy is below zero, so it would form until it had pushed the Fermi level back.", "At a charge of +2, where it isn't stable, the last carriers may be the band's own, which only so small a cell holds near the defect. This La has its usual valence at a charge of +1, so at −1 the last electrons may be trapped on the host's atoms beside it. Only the nearest neighbours are listed, so longer bonds may be left out. HSE06 often makes so wide a gap too narrow, by a few tenths of an eV or, in the widest, by over 2 eV, so levels may lie further from one edge or both than is given, and one just inside the true gap may be missed. The edges' error also passes into the formation energies of charged states, and of those with a shallow or localised carrier."]}, "run_times": {"this_property": ["Our DFT code, r²SCAN single point (20 atoms, 54 k-points): 12 s on 4 vCPUs (AMD EPYC).", "Our DFT code, HSE06 single point with band energies (20 atoms, 3×3×3 k-mesh, bands at 4 k-points): 36 s on 16 vCPUs (AMD EPYC).", "Our DFT code, r²SCAN single point with band energies (20 atoms, 100 k-points, bands at 4 k-points): 14 s on 4 vCPUs (AMD EPYC).", "Our DFT code, r²SCAN DFPT Γ-point phonons, permittivity and Born charges with their ground state (20 atoms, 54 k-points, further k-points of its own for the field's response): 31 s on 16 vCPUs (AMD EPYC).", "pydefect, finite-size charge corrections, 13 runs: 2 to 3 s each on 4 vCPUs, summing to 30 s.", "Its runs, timed or not, include those on the perfect crystal, and any on an element, but not those behind its hull of competing phases."]}}